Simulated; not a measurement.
{"formula": "Ti4Nb2In3N3", "space_group": "C2/c", "property": "relaxed structure and formation energy", "method": {"name": "r²SCAN", "program": "dft", "known_error": "On compounds other than oxides and halides in our tests, it missed measured formation enthalpies by 0.06 eV per atom and volumes by 1.6% on average. Its competing phases and elements may have used any of our builds. Put on one zero, their energies agreed within 0.13 meV per atom in nine of ten, but about one magnetic run in fifty ended in another state."}, "notes": ["A learned potential took the relaxation's first steps, and DFT finished it. No distortion of lower symmetry was looked for, except any that an order of spins or orbitals brings, so the crystal may be unstable against one.", "The hull is built from a list of measured and predicted phases of these elements, in the same method. Most of those were relaxed by a learned potential and then loosely by DFT, which in a few left the potential's cell as it was.", "In our tests the cohesive energies of 22 transition metals missed by 0.4 eV per atom on average, and a compound carries its elements' errors in proportion.", "The states at the Fermi level are averaged over about 0.1 eV.", "A label such as Ti1 counts that element's sites, in the structure's order.", "Our list of phases has no other structure of this formula, so none was compared."], "structure": {"cell": {"a": 9.262, "b": 5.361, "c": 14.523, "beta": 102.22}, "sites": [["Ti", "8f", 0.1097, 0.0862, 0.0801], ["Ti", "8f", 0.2248, 0.0813, 0.4199], ["Nb", "8f", 0.054, 0.4187, 0.9181], ["In", "4e", 0, 0.9183, 0.25], ["In", "8f", 0.1683, 0.4146, 0.2513], ["N", "4c", 0.25, 0.25, 0], ["N", "8f", 0.088, 0.2367, 0.5]], "relaxed_in": "r²SCAN", "before_relaxation": {"source": "a calculated one from the Open Quantum Materials Database", "space_group": "C2/c", "cell": {"a": 9.33, "b": 5.393, "c": 14.468, "beta": 102.44}, "sites": [["Ti", "8f", 0.1097, 0.0859, 0.0801], ["Ti", "8f", 0.2245, 0.0819, 0.42], ["Nb", "8f", 0.0546, 0.4177, 0.9181], ["In", "4e", 0, 0.9212, 0.25], ["In", "8f", 0.1692, 0.4151, 0.2513], ["N", "4c", 0.25, 0.25, 0], ["N", "8f", 0.0875, 0.2382, 0.5]]}}, "values": {"formation_energy_eV_per_atom": -1.04, "energy_above_hull_meV_per_atom": 58, "cohesive_energy_eV_per_atom": 5.47, "band_gap_eV": 0.0, "states_at_fermi_level_per_eV_per_atom": 0.5, "unenhanced_sommerfeld_coefficient_mJ_per_K2_per_mol_of_atoms": 1.17, "density_g_per_cm3": 7.2, "volume_Å3_per_atom": 14.68, "magnetic_order": "none", "dimensions_of_bonding": 3, "is_polar": false, "nearest_neighbours_Å": {"Ti–N": 2.07, "Nb–N": 2.15, "Nb–In": 2.98}, "neighbours": {"Ti1 and Ti2": "3 N at 2.07 to 2.11 Å, 5 Ti at 2.90 to 3.11 Å, 4 Nb at 2.91 to 3.11 Å and 3 In at 2.99 to 3.00 Å", "Nb": "3 N (1 at 2.15 and 2 at 2.18 Å), 1 Nb at 2.90 Å, 8 Ti at 2.91 to 3.11 Å and 3 In (1 at 2.98 and 2 at 2.99 Å)", "In1 and In2": "2 Nb at 2.98 to 2.99 Å, 4 Ti at 2.99 to 3.00 Å and 6 In at 3.08 to 3.12 Å [anticuboctahedron]", "N1 and N2": "4 Ti at 2.07 to 2.11 Å and 2 Nb at 2.15 to 2.18 Å [NTi₄Nb₂ octahedron, angles 83 to 96°]"}, "lowest_mixture_of_other_formulas": [{"formula": "InTi4N3", "space_group": "P6_3/mmc", "share_of_atoms": 0.667, "formation_energy_eV_per_atom": -1.591, "structure_is_by_analogy": true}, {"formula": "Nb2In5", "space_group": "P4/mbm", "share_of_atoms": 0.179, "formation_energy_eV_per_atom": -0.135, "structure_is_by_analogy": true}, {"formula": "Nb3In", "space_group": "P4/mmm", "share_of_atoms": 0.154, "formation_energy_eV_per_atom": -0.085, "structure_is_from": "Alexandria"}], "energy_above_that_mixture_meV_per_atom": 58}, "notes_on_the_results": {"notes": ["Through its 3 N, each Ti shares edges with 2 Ti and 1 Nb, and corners with 5 Ti (Ti–N–Ti 93 to 180°) and 4 Nb. Through its 3 N, Nb shares edges with 2 Ti and 1 Nb, and corners with 8 Ti and 1 Nb (Nb–N–Nb 180°). That count leaves out In.", "The formation energy is relative to ω-Ti (lower in r²SCAN than its usual form), bcc Nb, tetragonal In and N₂ molecules.", "No lower state came from starting with parallel or opposed spins."]}, "run_times": {"relaxation_and_ground_state": ["The learned potential PET-MAD, first guess at the structure, which DFT may not use (24 atoms): 14 s on 4 vCPUs (Intel Xeon).", "r²SCAN single point, 13 runs: from 10 s (24 atoms, 98 k-points, light settings) to 49 s (24 atoms, 98 k-points, spin-polarised, light settings) on 16 vCPUs (Intel Xeon), summing to 5.4 min.", "r²SCAN relaxation, 2 runs (24 atoms): 32 s (120 k-points, 7 steps) and 40 s (243 k-points, 5 steps) on 16 vCPUs (Intel Xeon).", "r²SCAN single point with band energies (24 atoms, 144 k-points, bands at 164 k-points): 47 s on 16 vCPUs (Intel Xeon).", "Together these used 2.0 vCPU-hours."]}}